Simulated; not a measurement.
{"conductor": "Ir (fcc)", "boundary": "Σ5 (310)[001] symmetric tilt boundary", "disorientation_deg": 36.9, "guest": "N", "series": ["The resistance that guests add to the Σ5 (310)[001] symmetric tilt boundary of Ir (fcc)", "The resistance that N adds to conductors' grain boundaries"], "method": "Landauer transmission at zero bias between two semi-infinite perfect crystals, from plane-wave PAW DFT in our DFT code, in r²SCAN, PBEsol, LAK (the meta-GGA of Lebeda, Aschebrock and Kümmel) and PBEsol+SOC (with spin–orbit coupling), all on one structure. The junction's potential comes from a slab of 83 atoms, with about 15 Å or more of each crystal, k-points that span 38 Å or more, a Gaussian smearing of 0.1 eV and no search for lower electronic states. Each crystal's potential comes from a bulk run of its own. The plane waves fade out smoothly around 570 eV in r²SCAN, 480 eV in PBEsol, 570 eV in LAK and 480 eV in PBEsol+SOC. The conductance per area, G, is averaged over the electrons' energies at 300 K, with the atoms at rest, and is summed over 728 inequivalent k-points in r²SCAN, which the program refined. With G₁ and G₂ the perfect crystals' ballistic conductances, the specific resistance is 1/G − (1/G₁ + 1/G₂)/2, a formula that takes the arriving electrons' directions to be randomised. 1 fΩ m² is 10⁻¹⁵ Ω m². Those sizes and methods are of the cell with 4.28 guests per nm². The clean boundary has the same cutoffs, in its own repeat.", "structure_found_by": "The clean boundary is flat, ordered and at 0 K. 1,660 trials on interatomic potentials, ranked by the learned potential PET-MAD, proposed its forms. r²SCAN relaxed the best in a periodic bicrystal, whose boundaries are about 14 Å apart, and this is the lowest that ended soundly, or the simplest that ties with it. It was then set between two perfect crystals at r²SCAN's lattice, which were held at the offset of that bicrystal's grains, and r²SCAN relaxed the 20 Å between them again, in a slab with about 7 Å or more of each. At 1.07 guests per nm², a learned potential proposed the guest's sites, r²SCAN relaxed 7 of them, and the lowest sound one was taken. Each denser cell starts from that site in a smaller repeat, with no new search, so it needn't be the lowest form at its coverage, and whether it would form wasn't calculated. Every cell was relaxed as a bicrystal with guests at one of its two boundaries, whose grains could part and slide, and then between perfect crystals as the clean one was. The guests are an ordered array, and not a random one. The dilute guest had no moment over 0.1 μB, so no cell has spin.", "tests": "On 15 ordered grain boundaries in 11 conductors, 25 Å of each crystal in the slab changed the resistance by at most 0.5%. Relaxing a region about 10 Å thicker around each of those boundaries changed its resistance by at most 2%. As a second code, SIESTA with TBtrans repeated 200 of our smaller ordered boundaries in PBEsol, on the same structures and by the same formula. Of those, 95 had a guest, and 183 were drawn at random. It gave no result on 2 more. Our DFT code's whole resistance differed from SIESTA's by a median 1.3%, and by at most 20%. In seven null tests, in which the guest was the host's own atom in a shaken supercell, the resistance came within 1.5% of the clean boundary's, and our margin for a real change is twice that. Without the refined run, what the guests add in the main method moved by a median 0.2% of the clean boundary's resistance, and by at most 3%, in 51 cells of 19 cases. A null test at copper's coherent twin was then 3.6% off, so without that run the margin is 7% at a boundary that reflects under a tenth.", "lab_check": "We found no usable measurement of what a known amount of an impurity adds to a boundary's resistance. On elemental metals' clean boundaries this method missed its lab check, as in earlier studies, since real polycrystals resisted up to several times as much.", "the_dilute_site": {"about": "In r²SCAN, PBEsol and RPBE, on r²SCAN's structures, scaled to each method's lattice, at a fixed length and at 0 K. A negative energy favours the boundary over the guest's lowest site in the bulk. In 20 tests, twice the area moved such an energy by about 0.04 eV on average (3 to 6% of the mean size), and by 0.2 eV at most. The lab check above isn't of these energies.", "sort": "an added atom", "distance_from_the_boundary's_plane_A": 0.3, "segregation_energy_eV": {"r²SCAN": -1.53, "PBEsol": -1.68, "RPBE": -1.42}}, "by_coverage": [{"guests_per_nm2": 1.07, "guests'_spacing_along_their_rows_and_between_those_A": [9.8, 9.5], "doubts": ["Some of these results are doubtful; see the notes after them."], "results": {"r²SCAN": {"specific_resistance_fOhm_m2": 0.788, "conductance_per_fOhm_m2": 0.7829, "perfect_crystal's_ballistic_conductance_per_fOhm_m2": 2.04, "percent_of_channels_reflected": 61.7, "program's_estimate_of_the_k_sum's_error_in_the_conductance_percent": 0.9}, "PBEsol": {"specific_resistance_fOhm_m2": 0.776, "conductance_per_fOhm_m2": 0.7924, "perfect_crystal's_ballistic_conductance_per_fOhm_m2": 2.06, "percent_of_channels_reflected": 61.5, "program's_estimate_of_the_k_sum's_error_in_the_conductance_percent": 0.9}, "LAK": {"specific_resistance_fOhm_m2": 0.826, "conductance_per_fOhm_m2": 0.7561, "perfect_crystal's_ballistic_conductance_per_fOhm_m2": 2.01, "percent_of_channels_reflected": 62.4, "program's_estimate_of_the_k_sum's_error_in_the_conductance_percent": 0.8}, "PBEsol+SOC": {"specific_resistance_fOhm_m2": 0.805, "conductance_per_fOhm_m2": 0.759, "perfect_crystal's_ballistic_conductance_per_fOhm_m2": 1.95, "percent_of_channels_reflected": 61.1, "program's_estimate_of_the_k_sum's_error_in_the_conductance_percent": 0.9}}, "clean_boundary's_specific_resistance_fOhm_m2": {"r²SCAN": 0.789, "PBEsol": 0.784, "LAK": 0.82, "PBEsol+SOC": 0.826}, "added_resistance_fOhm_m2": {"r²SCAN": -0.001, "PBEsol": -0.008, "LAK": 0.006, "PBEsol+SOC": -0.021}, "added_as_percent_of_the_clean": {"r²SCAN": 0, "PBEsol": -1, "LAK": 1, "PBEsol+SOC": -3}, "agreement": "The change is within our margin of 3% in every method.", "in_r²SCAN": {"guest's_neighbours_within_1.25_times_its_shortest_bonds_A": {"Ir": [1.93, 1.97, 1.98, 1.98]}, "widening_over_the_clean_boundary_A": 0.05, "grains'_slide_from_the_start_A": 0.16, "largest_change_in_a_distance_under_3.5_A_from_the_start_A": 0.1, "guest's_Bader_charge_e": -0.88}, "notes_on_the_results": {"doubts": ["In r²SCAN and PBEsol and LAK and PBEsol+SOC this cell or the clean one lacks the second, refined self-consistent run, so their difference is less sure.", "In the transmission's longer slab r²SCAN leaves a force of 0.11 eV/Å on a relaxed atom."]}}, {"guests_per_nm2": 4.28, "guests'_spacing_along_their_rows_and_between_those_A": [3.8, 6.1], "doubts": ["Some of these results are doubtful; see the notes after them."], "results": {"r²SCAN": {"specific_resistance_fOhm_m2": 0.771, "conductance_per_fOhm_m2": 0.793, "perfect_crystal's_ballistic_conductance_per_fOhm_m2": 2.04, "percent_of_channels_reflected": 61.2, "program's_estimate_of_the_k_sum's_error_in_the_conductance_percent": 0.8}, "PBEsol": {"specific_resistance_fOhm_m2": 0.744, "conductance_per_fOhm_m2": 0.8128, "perfect_crystal's_ballistic_conductance_per_fOhm_m2": 2.06, "percent_of_channels_reflected": 60.5, "program's_estimate_of_the_k_sum's_error_in_the_conductance_percent": 0.8}, "LAK": {"specific_resistance_fOhm_m2": 0.818, "conductance_per_fOhm_m2": 0.7612, "perfect_crystal's_ballistic_conductance_per_fOhm_m2": 2.02, "percent_of_channels_reflected": 62.2, "program's_estimate_of_the_k_sum's_error_in_the_conductance_percent": 0.8}, "PBEsol+SOC": {"specific_resistance_fOhm_m2": 0.77, "conductance_per_fOhm_m2": 0.7794, "perfect_crystal's_ballistic_conductance_per_fOhm_m2": 1.95, "percent_of_channels_reflected": 60.0, "program's_estimate_of_the_k_sum's_error_in_the_conductance_percent": 0.9}}, "clean_boundary's_specific_resistance_fOhm_m2": {"r²SCAN": 0.789, "PBEsol": 0.784, "LAK": 0.82, "PBEsol+SOC": 0.826}, "added_resistance_fOhm_m2": {"r²SCAN": -0.018, "PBEsol": -0.04, "LAK": -0.002, "PBEsol+SOC": -0.056}, "added_as_percent_of_the_clean": {"r²SCAN": -2, "PBEsol": -5, "LAK": 0, "PBEsol+SOC": -7}, "agreement": "The change is within our margin of 3% in some of the methods.", "in_r²SCAN": {"guest's_neighbours_within_1.25_times_its_shortest_bonds_A": {"Ir": [1.94, 1.97, 1.98, 1.99]}, "widening_over_the_clean_boundary_A": 0.22, "grains'_slide_from_the_start_A": 0.54, "largest_change_in_a_distance_under_3.5_A_from_the_start_A": 0.4, "guest's_Bader_charge_e": -0.89}, "notes_on_the_results": {"doubts": ["From its start at the searched site the grains slid by 0.5 Å, and neighbours' distances changed by up to 0.4 Å. So the boundary has changed its form, and the added resistance includes that.", "The methods differ by more than twofold on what the guest adds, so its size is unsettled.", "In r²SCAN and PBEsol and LAK and PBEsol+SOC this cell or the clean one lacks the second, refined self-consistent run, so their difference is less sure.", "In the transmission's longer slab r²SCAN leaves a force of 0.10 eV/Å on a relaxed atom."]}}], "the_boundary": {"about": "In r²SCAN, for the clean boundary in the periodic bicrystal. A bond joins atoms within 3.28 Å. An atom is disturbed if its neighbours lie, as a root mean square, over a tenth of the shortest bond from their places in either grain.", "lattice_constants_A": [3.845, 3.845, 3.845], "energy_J_m2": 1.66, "excess_volume_A3_per_A2": 0.41, "repeat's_area_A2": 23.4, "the_boundary's_plane_is": "a glide plane", "disturbed_atoms_per_nm2": 34.2, "net_bonds_missing_per_nm2": 25.7, "shortest_distances_A": {"bicrystal": {"Ir–Ir": 2.5}, "bulk": {"Ir–Ir": 2.72}}}, "structure_at_4.28_guests_per_nm2": {"guest's_place_among_the_atoms_between_counted_from_0": 16, "repeat_in_the_plane_A": [[3.845, 0.0, 0.0], [0.0, 6.0794, 0.0]], "lower_crystal": {"fills_the_heights_below_A": 3.853, "vectors_A": [[-3.845, 0.0, 0.0], [0.0, -6.0794, 0.0], [1.9225, -1.8238, 0.6079]], "atoms_A": [["Ir", 2.885, 2.438, 6.589]]}, "atoms_between_A": [["Ir", 2.885, 3.652, 4.166], ["Ir", 0.965, 1.83, 4.758], ["Ir", 2.885, 0.004, 5.377], ["Ir", 0.962, 4.259, 5.977], ["Ir", 2.885, 2.429, 6.602], ["Ir", 0.965, 0.611, 7.19], ["Ir", 2.883, 4.866, 7.807], ["Ir", 0.953, 3.052, 8.414], ["Ir", 2.889, 1.232, 9.013], ["Ir", 0.967, 5.483, 9.64], ["Ir", 2.907, 3.658, 10.212], ["Ir", 0.963, 1.818, 10.845], ["Ir", 2.893, 0.02, 11.426], ["Ir", 1.021, 4.314, 12.049], ["Ir", 2.939, 2.414, 12.696], ["Ir", 0.862, 0.565, 13.265], ["N", 2.239, 4.056, 13.583], ["Ir", 0.972, 2.927, 14.516], ["Ir", 3.124, 5.068, 15.026], ["Ir", 1.138, 0.68, 15.807], ["Ir", 3.022, 2.537, 16.375], ["Ir", 1.134, 4.349, 16.903], ["Ir", 3.053, 0.105, 17.518], ["Ir", 1.106, 1.925, 18.175], ["Ir", 3.035, 3.751, 18.749], ["Ir", 1.12, 5.573, 19.356], ["Ir", 3.034, 1.315, 19.984], ["Ir", 1.117, 3.144, 20.588], ["Ir", 3.041, 4.956, 21.184], ["Ir", 1.118, 0.704, 21.797], ["Ir", 3.04, 2.533, 22.408], ["Ir", 1.118, 4.36, 23.019], ["Ir", 3.04, 0.099, 23.618]], "upper_crystal": {"fills_the_heights_above_A": 23.926, "vectors_A": [[3.845, 0.0, 0.0], [0.0, 6.0794, 0.0], [-1.9225, 1.8238, 0.6079]], "atoms_A": [["Ir", 3.04, 4.964, 21.19]]}}, "run_times": ["r²SCAN relaxation between two leads, in our DFT code (56 atoms): 14 s on one H200.", "r²SCAN relaxation of a bicrystal and its third vector, in our DFT code, 2 runs (176 to 177 atoms): 140 to 474 s each on 32 vCPUs (AMD EPYC, AMD EPYC 9755).", "r²SCAN relaxation between two leads, in our DFT code, 2 runs (57 to 225 atoms): 155 to 597 s each on 32 vCPUs (AMD EPYC, Intel Xeon).", "r²SCAN transmission in our DFT code, 2 runs (83 to 329 atoms): 79 to 693 s each on one H100.", "PBEsol transmission in our DFT code, 2 runs (83 to 329 atoms): 64 to 541 s each on one H100.", "LAK transmission in our DFT code, 2 runs (83 to 329 atoms): 76 to 832 s each on one H100.", "transmission in our DFT code, with no result as it ran out of memory: 227 s on one H100.", "PBEsol+SOC transmission in our DFT code, in which at least one calculation stopped for want of memory: 1,192 s on 32 vCPUs (Intel Xeon).", "PBEsol+SOC transmission in our DFT code, 3 runs (82 to 329 atoms): 131 to 8,572 s each on one H100.", "r²SCAN transmission in our DFT code (82 atoms): 663 s on 32 vCPUs (AMD EPYC 9755).", "PBEsol transmission in our DFT code (82 atoms): 628 s on 32 vCPUs (AMD EPYC 9755).", "LAK transmission in our DFT code (82 atoms): 2,037 s on 32 vCPUs (Intel Xeon).", "r²SCAN relaxation of a bicrystal and its third vector, in our DFT code, 2 runs (44 to 45 atoms): 36 to 115 s each on 16 vCPUs (AMD EPYC, Intel Xeon)."]}